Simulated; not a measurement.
{"formula": "Li4CuCo5O12", "space_group": "C2/m", "property": "effective masses", "method": {"name": "r²SCAN+U without spin–orbit coupling or phonons, as the bare bands' conductivity masses, averaged over each edge's carriers at 300 K", "program": "The DFT code and BoltzTraP2 26.3.1"}, "notes": ["A carrier's mass is the harmonic mean over directions.", "The distance to the next band is the least at one k-point, among the states within 0.1 eV of the edge.", "The moments are held in their order, which a real crystal may have lost at 300 K. Another order, even of nearly the same energy, can halve or double a heavy mass.", "Values are capped at 50 mₑ. A heavier mass is only rough, and the interpolation's noise can make it far too light.", "These masses can depend strongly on the U, and with the same U two codes differed by a quarter in one of our tests. Real carriers in such a crystal may hop as small polarons, which are left out.", "The remaining notes are on the crystal's structure and ground state.", "r²SCAN binds monovalent Cu in oxides too weakly against divalent Cu and the metal, by about 0.1 eV for each Cu atom in our test against measurement. So it makes Cu₂O unstable against CuO and Cu, though the real one is stable.", "r²SCAN+U can choose the wrong magnetic order, or give one to a crystal that really has none."], "caution": "Some of these results are doubtful; see the notes after them.", "values": {"electron_mass_mₑ": 22, "electron_masses_by_direction_mₑ": {"along a": 9.7, "along b": 35, "normal to the ab plane": "over 50"}, "electron_density_of_states_mass_mₑ": 13, "effective_density_of_conduction_states_at_300_K_per_cm3": 1.2e+21, "distance_to_the_next_conduction_band_of_its_spin_eV": 0.46, "hole_mass_mₑ": 17, "hole_masses_by_direction_mₑ": {"along b": 7.5, "at 11° from a": 33, "at 11° from the normal to the ab plane": "over 50"}, "hole_density_of_states_mass_mₑ": 9.9, "effective_density_of_valence_states_at_300_K_per_cm3": 7.8e+20, "distance_to_the_next_valence_band_of_its_spin_eV": 0.0}, "structure": {"cell": {"a": 4.826, "b": 8.425, "c": 9.783, "beta": 99.25}, "sites": [["Li", "8j", 0.0884, 0.3291, 0.2552], ["Cu", "2a", 0, 0, 0], ["Co", "2d", 0, 0.5, 0.5], ["Co", "4g", 0, 0.3323, 0], ["Co", "4h", 0, 0.1655, 0.5], ["O", "4i", 0.2106, 0, 0.6039], ["O", "4i", 0.3656, 0, 0.1013], ["O", "8j", 0.1347, 0.1739, 0.8929], ["O", "8j", 0.1945, 0.3321, 0.6026]], "relaxed_in": "r²SCAN+U (U = 2.3 eV on Co)", "starting_structure": "a calculated one from the Alexandria database"}, "ground_state": {"method": "r²SCAN+U", "program": "dft", "energy_above_hull_meV_per_atom": 67, "magnetic_order": "antiferromagnetic"}, "notes_on_the_results": {"notes": ["Electrons: 9.73 mₑ along a, 34.6 along b and 420 normal to the ab plane, with a harmonic mean of 22.4. Their density-of-states mass, with all bands and valleys, is 13.2 mₑ. At the edge's own wavevector, the next band of its spin lies 0.51 eV higher. Among the states within 0.1 eV of the edge, that vertical distance falls to about 0.46 eV.", "Holes: 7.55 mₑ along b, 32.9 at 11° from a and 57 at 11° from the normal to the ab plane, with a harmonic mean of 16.6. Their density-of-states mass, with all bands and valleys, is 9.88 mₑ. At the edge's own wavevector, the next band of its spin lies 0.26 eV lower. Among the states within 0.1 eV of the edge, that vertical distance falls to zero.", "HSE06 puts a band edge in another valley, so the masses may differ from these.", "The gap of these bands, 0.35 eV, is well under HSE06's, 1.05, but HSE06 can overstate the gaps of such compounds, so either may be the nearer.", "The real crystal may be a metal, without these band edges.", "The magnetic cell is twice as large as the crystal's primitive cell. That folds the bands, so the next band can be the same one, brought from another wavevector.", "The remaining notes are on the crystal's structure and ground state.", "One compound that might be among its lowest competing phases, Cu₅Co₁₉O₃₂ (structure by analogy, space group R3m, with 56 atoms in its primitive cell), went uncalculated, so the energy above the hull may be too low.", "The crystal has moments on Cu, which has no U, and in our tests on such compounds the gap in r²SCAN+U was typically a third of HSE06's."], "on_the_method": {"known_error": "We have no test on magnets or on bands as narrow as its electrons' and holes', whose masses depend strongly on the functional and the U, and whose real carriers often hop as small polarons."}}, "run_times": {"this_property": ["r²SCAN+U single point with band energies, 7 runs (44 atoms, 120 k-points, spin-polarised): from 71 s (bands at 160 k-points) to 6.4 min (bands at 143 k-points) on 16 vCPUs, summing to 23 min.", "BoltzTraP2, band interpolation and Boltzmann transport (44 atoms, 14 bands, 294 irreducible k-points): 4 s on 4 vCPUs (AMD EPYC).", "Together these used 6.1 vCPU-hours."]}}